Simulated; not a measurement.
{"material": "amorphous As₁₈Ge₁₅Se₆₇", "nominal_atomic_percent": {"As": 18.0, "Ge": 15.0, "Se": 67.0}, "how_its_cells_were_made": "A learned potential (a NEP) cooled 6 melts of about 100 atoms (starting temperature 1200 K) at 0.7 K/ps, under 0.3 GPa, and another, PET-MAD, annealed them. VASP, in r²SCAN+rVV10 without spin, then relaxed each glass's atoms and volume at 0 K. The melts were cooled under a load, which was chosen to bring six trial glasses near their measured densities. So fast a quench leaves more disorder than a real glass has, and the composition may really crystallise or unmix.", "cell": "Number 2 of 6. One cell's values scatter about the glass's.", "atoms_in_the_cell": {"As": 18, "Ge": 15, "Se": 67}, "structure": {"method": "A learned potential's quench, last relaxed in r²SCAN+rVV10 by our DFT code.", "cubic_cell_side_angstrom": 14.414, "positions_angstrom": {"As": [[2.51, 9.16, 1.51], [13.45, 2.05, 2.94], [4.57, 4.08, 9.78], [6.68, 3.7, 5.47], [10.76, 10.19, 0.88], [2.93, 11.28, 9.8], [1.55, 5.26, 1.69], [11.41, 11.18, 11.04], [8.22, 12.24, 12.28], [9.4, 1.1, 12.11], [4.47, 3.85, 2.79], [6.64, 9.3, 10.21], [3.69, 14.19, 8.38], [2.28, 1.14, 11.74], [1.77, 5.24, 8.18], [6.8, 13.58, 4.46], [0.29, 6.23, 11.62], [11.62, 2.86, 9.03]], "Ge": [[2.98, 5.01, 12.84], [0.37, 10.15, 13.88], [0.6, 6.29, 4.97], [4.0, 10.94, 3.91], [12.62, 0.89, 6.15], [9.83, 8.06, 6.55], [9.96, 10.44, 9.2], [2.11, 9.55, 6.68], [10.49, 13.65, 8.42], [6.94, 6.47, 7.95], [11.94, 7.88, 3.43], [0.46, 13.82, 0.06], [7.37, 11.16, 2.52], [7.48, 4.45, 1.51], [9.58, 4.65, 13.11]], "Se": [[9.4, 0.79, 0.1], [11.37, 13.3, 6.25], [1.81, 10.99, 3.04], [12.94, 9.96, 3.98], [3.31, 1.25, 13.93], [9.75, 3.98, 0.99], [0.18, 8.13, 6.36], [2.44, 6.64, 3.52], [9.67, 1.45, 8.69], [8.77, 4.92, 7.98], [0.41, 9.74, 11.55], [2.58, 3.07, 8.92], [8.97, 8.62, 10.31], [9.9, 12.98, 13.97], [6.3, 2.37, 9.4], [10.63, 6.34, 7.98], [5.81, 7.05, 9.98], [14.1, 5.49, 9.4], [1.29, 11.79, 6.46], [7.81, 11.41, 4.85], [5.33, 9.98, 2.2], [2.68, 13.81, 0.83], [0.54, 13.93, 12.11], [8.63, 6.82, 13.17], [7.23, 13.47, 2.07], [2.25, 3.04, 2.36], [11.21, 9.86, 7.23], [4.72, 2.49, 4.73], [8.2, 3.2, 11.91], [5.69, 1.04, 7.61], [7.08, 5.37, 3.7], [13.5, 1.52, 8.29], [6.73, 6.19, 0.0], [11.08, 11.09, 3.14], [7.3, 14.34, 11.76], [9.73, 7.67, 4.23], [7.5, 8.47, 6.82], [4.42, 13.15, 4.64], [2.64, 6.73, 11.26], [12.87, 9.41, 10.29], [13.47, 1.23, 0.65], [11.32, 2.72, 5.34], [0.93, 12.21, 8.74], [13.55, 11.89, 0.51], [11.53, 7.92, 1.08], [11.1, 1.66, 3.26], [4.62, 11.97, 8.25], [4.66, 3.51, 12.16], [6.08, 9.28, 12.57], [5.3, 5.25, 6.73], [4.1, 9.14, 5.48], [8.56, 12.27, 8.62], [11.72, 4.86, 12.03], [13.02, 5.79, 3.78], [2.63, 9.05, 8.91], [12.12, 13.28, 10.12], [0.3, 8.33, 1.0], [14.29, 0.37, 4.52], [6.01, 11.59, 13.01], [0.79, 4.17, 12.92], [6.0, 2.63, 1.26], [2.71, 10.43, 13.86], [3.57, 5.97, 0.52], [4.02, 14.17, 10.76], [8.46, 9.56, 1.2], [0.78, 4.27, 6.22], [12.2, 2.65, 11.4]]}}, "density": {"method": "The volume that VASP's r²SCAN+rVV10 gave after the learned potential's quench.", "known_error": "It was about 4% under the measured density in 32 chalcogenide glasses and films.", "g_per_cm3": 4.29}, "thermal_conductivity": {"method": "Calculated by the harmonic theory of Allen and Feldman, in r²SCAN+rVV10 without spin, by our plane-wave PAW DFT code. That relaxed the cell's atoms again at its volume, to 0.003 eV/Å, and found its force constants by perturbation theory, at 300 eV and Γ. They were interpolated to 4×4×4 wavevectors, with the long-ranged forces of the Born charges. A mode's diffusivity sums its couplings to the others by the heat flux, and we gave that sum's delta function a Gaussian's standard deviation of 0.39 meV, which is four spacings of the lower half of the modes. The modes have Bose–Einstein statistics, and the structure is frozen at every temperature. Anharmonicity, the long free paths of sound waves, any electrons' heat and a film's interfaces are left out.", "known_error": "It usually reads low, and it failed its check on changes. For about 35 chalcogenide glasses and films at room temperature, it gave a median of about 0.75 of the measured value, and 0.6 to 1.15 for eight in ten. Most bulk selenides read about 0.7, as did Ge₂Sb₂Te₅, the best-measured film, while one laboratory's films and two Te-rich glasses mostly read high. It followed the changes among bulk Ge–Ga–Se glasses, but among like tellurides it did worse than assuming none. Other temperatures are unchecked, and many such glasses soften or crystallise below 600 K.", "cautions": ["Some of these results are doubtful; see the notes after them."], "at_300_k_w_per_m_k": 0.134, "along_x_y_and_z_at_300_k_w_per_m_k": [0.13, 0.111, 0.16], "by_temperature_w_per_m_k": {"100 K": 0.119, "150 K": 0.127, "200 K": 0.131, "250 K": 0.133, "300 K": 0.134, "400 K": 0.135, "500 K": 0.135, "600 K": 0.136}, "notes_on_the_results": {"cautions": ["In this cell, some interpolated modes away from Γ are imaginary, and are left out."]}}, "dielectric_response": {"method": "Perturbation theory in r²SCAN+rVV10 by our DFT code, on one shifted k-point, with the ions' part from the harmonic modes at Γ. One soft mode can dominate that part in a cell.", "known_error": "These weren't checked against measurements, and defect levels in a quenched cell's gap can inflate them. In 99 chalcogenide cells the electronic constant was a median 6% above that of a method in VASP, and the static one 9%. In this cell, the program warned that the k-points may be too few for this response.", "electronic_dielectric_constant": 6.85, "static_dielectric_constant": 8.93, "mean_born_charges_e": {"As": 1.64, "Ge": 2.4, "Se": -0.98}}, "run_times": ["r²SCAN+rVV10 relaxation, perturbation theory with a field and Allen–Feldman sums in our DFT code (100 atoms): 1,196 s on 16 vCPUs (AMD EPYC)."]}